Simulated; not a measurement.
{"formula": "Ti5NbZn6", "space_group": "Immm", "property": "relaxed structure and formation energy", "method": {"name": "r²SCAN", "program": "dft", "known_error": "On alloys and other crystals with few anions or none in our tests, it missed measured formation enthalpies by 0.05 eV per atom and volumes by 1.5% on average. Its competing phases and elements may have used any of our builds. Put on one zero, their energies agreed within 0.13 meV per atom in nine of ten, but about one magnetic run in fifty ended in another state."}, "notes": ["A learned potential took the relaxation's first steps, and DFT finished it. No distortion of lower symmetry was looked for, except any that an order of spins or orbitals brings, so the crystal may be unstable against one.", "The hull is built from a list of measured and predicted phases of these elements, in the same method. Most of those were relaxed by a learned potential and then loosely by DFT, which in a few left the potential's cell as it was.", "In our tests the cohesive energies of 22 transition metals missed by 0.4 eV per atom on average, and a compound carries its elements' errors in proportion.", "The states at the Fermi level are averaged over about 0.1 eV.", "A label such as Ti1 counts that element's sites, in the structure's order.", "The formation energy is relative to ω-Ti (lower in r²SCAN than its usual form), bcc Nb and hcp Zn.", "Our list of phases has no other structure of this formula, so none was compared.", "r²SCAN can give a metal moments that are too large, or that the real one lacks, and can choose the wrong order."], "caution": "Some of these results are doubtful; see the notes after them.", "values": {"formation_energy_eV_per_atom": -0.236, "energy_above_hull_meV_per_atom": 14, "cohesive_energy_eV_per_atom": 3.46, "band_gap_eV": 0.0, "states_at_fermi_level_per_eV_per_atom": 0.52, "unenhanced_sommerfeld_coefficient_mJ_per_K2_per_mol_of_atoms": 1.23, "density_g_per_cm3": 6.51, "volume_Å3_per_atom": 15.39, "magnetic_order": "antiferromagnetic", "kind_of_order_is_decided_in_this_method": false, "net_moment_μB_per_formula_unit": 0.0, "dimensions_of_bonding": 3, "is_polar": false, "nearest_neighbours_Å": {"Ti–Zn": 2.77, "Nb–Zn": 2.79}, "neighbours": {"Ti1": "8 Zn (4 at 2.77 and 4 at 2.78 Å) and 4 Ti at 2.82 Å [cuboctahedron]", "Ti2": "8 Zn (2 at 2.77 and 6 at 2.79 Å), 2 Nb at 2.81 Å and 2 Ti at 2.81 Å [cuboctahedron]", "Ti3": "8 Zn (6 at 2.77 and 2 at 2.78 Å) and 4 Ti (2 at 2.81 and 2 at 2.82 Å) [cuboctahedron]", "Nb": "8 Zn (4 at 2.79 and 4 at 2.80 Å) and 4 Ti at 2.81 Å [cuboctahedron]", "Zn1": "6 Ti (2 at 2.77, 2 at 2.78 and 2 at 2.79 Å), 2 Nb at 2.79 Å and 4 Zn at 2.82 Å [cuboctahedron]", "Zn2": "7 Ti (4 at 2.77, 1 at 2.78 and 2 at 2.79 Å), 4 Zn (2 at 2.80 and 2 at 2.82 Å) and 1 Nb at 2.80 Å [cuboctahedron]"}, "shortest_distances_of_other_pairs_Å": {"Nb–Nb": 3.98}, "lowest_mixture_of_other_formulas": [{"formula": "TiZn", "space_group": "P4/mmm", "share_of_atoms": 0.833, "formation_energy_eV_per_atom": -0.263, "structure_is_by_analogy": true}, {"formula": "Nb6Zn7", "space_group": "R-3m", "share_of_atoms": 0.155, "formation_energy_eV_per_atom": -0.204, "structure_is_from": "the Materials Project"}, {"formula": "Nb", "share_of_atoms": 0.012}], "energy_above_that_mixture_meV_per_atom": 14}, "structure": {"cell": {"a": 3.976, "b": 7.776, "c": 11.947}, "sites": [["Ti", "2a", 0, 0, 0], ["Ti", "4i", 0, 0, 0.3343], ["Ti", "4j", 0.5, 0, 0.1679], ["Nb", "2d", 0.5, 0, 0.5], ["Zn", "4h", 0, 0.2524, 0.5], ["Zn", "8l", 0, 0.2486, 0.1677]], "relaxed_in": "r²SCAN", "before_relaxation": {"source": "a calculated one from the Alexandria database", "space_group": "Immm", "cell": {"a": 4.008, "b": 7.786, "c": 12.039}, "sites": [["Ti", "2a", 0, 0, 0], ["Ti", "4i", 0, 0, 0.3368], ["Ti", "4j", 0.5, 0, 0.1683], ["Nb", "2d", 0.5, 0, 0.5], ["Zn", "4h", 0, 0.2544, 0.5], ["Zn", "8l", 0, 0.2478, 0.1683]]}}, "notes_on_the_results": {"notes": ["The relaxed crystal is itself among the listed phases, one from Alexandria.", "The magnetic order is undecided, since the lowest states are too close to rank with confidence."]}, "run_times": {"relaxation_and_ground_state": ["The learned potential PET-MAD, first guess at the structure, which DFT may not use (12 atoms): 31 s on 4 vCPUs (AMD EPYC).", "r²SCAN single point, 2 runs (12 atoms): 15 s (48 k-points, spin-polarised) and 16 s (288 k-points, light settings) on 4 vCPUs (AMD EPYC).", "r²SCAN single point, 33 runs (spin-polarised): from 9 s (12 atoms, 288 k-points, light settings) to 90 s (48 atoms, 72 k-points, light settings) on 16 vCPUs (AMD EPYC), summing to 18 min.", "r²SCAN relaxation (12 atoms, 288 k-points, spin-polarised, 5 steps): 24 s on 16 vCPUs (AMD EPYC).", "r²SCAN single point with band energies (24 atoms, 320 k-points, bands at 177 k-points, spin-polarised): 2.1 min on 16 vCPUs (AMD EPYC).", "Together these used 5.6 vCPU-hours."]}}